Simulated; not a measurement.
{"formula": "Cd3BeS4", "space_group": "I-42m", "property": "point defect", "of": {"defect": "Al on Be's site"}, "method": {"name": "HSE06 supercell at one k-point, with the atoms held where r²SCAN left them after a search in PBEsol, and corrected for its size", "program": "VASP 6.6.1, with our DFT code for the band gap and the permittivities, and pydefect 0.10.1 for the correction"}, "notes": ["Charges from +1 to −1 were calculated, in a supercell of 48 atoms whose images lie 10.5 Å apart. There, at one mean-value k-point, away from Γ, VASP relaxed eleven defect structures with PBEsol, and then, with r²SCAN, the best at each charge that the defect held. A relaxation stops, often at its first step in the second functional, once it is predicted to gain under 4 meV more in the first or 8 meV in the second, and that gain is counted. One that runs out of steps may have up to 50 meV left. The size correction (after Kumagai and Oba) uses a static permittivity of 8.9 to 9.2 by axis.", "Only the nearest neighbours are listed, so longer bonds may be left out.", "The remaining notes are on the crystal's structure and ground state.", "The gap in r²SCAN is typically 20 to 30% too narrow, by our tests."], "caution": "Some of these results are doubtful; see the notes after them.", "values": {"host_band_gap_eV": 2.71, "stable_charges": [1, 0], "transition_levels": [{"charges": "+1/0", "above_valence_band_eV": 2.67, "below_conduction_band_eV": 0.04, "kind": "shallow donor"}]}, "structure": {"cell": {"a": 5.634, "c": 11.119}, "sites": [["Cd", "2a", 0, 0, 0], ["Cd", "4d", 0, 0.5, 0.25], ["Be", "2b", 0, 0, 0.5], ["S", "8i", 0.2186, 0.2186, 0.3887]], "relaxed_in": "r²SCAN", "starting_structure": "a calculated one from the Alexandria database"}, "ground_state": {"method": "r²SCAN", "program": "our DFT code", "energy_above_hull_meV_per_atom": 32, "magnetic_order": "none"}, "notes_on_the_results": {"notes": ["VASP then ran HSE06 on two of the defect's structures and on the perfect cell, with the atoms held. Those are the states that were stable in r²SCAN or might become so, and the hybrid hasn't tested any other charge. The valence-band top is the perfect cell's highest level, moved by r²SCAN's step from its k-point to the true top, and the gap of 2.7 eV is HSE06's by our DFT code.", "As the Fermi level rises through the gap, the defect's charge goes from +1 to 0. (+1/0) is shallow: no deeper state of its electron was found, and a hydrogen-like model with a calculated band mass of 0.21 free-electron masses binds it by roughly 0.035 eV. No negative state was found to be stable in the gap.", "Counting from the valence-band top, the study from r²SCAN's energies, in the same gap, has (+1/0) shallow, about 0.035 eV from the conduction-band bottom by a hydrogen-like model.", "At a charge of +1, it has 4 S at 2.24 Å, where Be had 4 S at 2.14 Å.", "In HSE06 some of the charge is in a band at a charge of 0, so that state is left out.", "At a charge of −1 the extra electrons spread widely from each of the search's usual starting structures that settled in PBEsol, whose conduction band lies too low. So four distorted starting structures were relaxed again at a k-point where that band lies 0.68 eV higher. The lowest structure that kept those electrons localised was relaxed in r²SCAN at the usual k-point, and kept them there too.", "These further numbers aren't settled. A state at a charge of 0 isn't counted, since some of the charge is in a band. If it is counted, then by HSE06's own states, at +1 and 0, (+1/0) lies 0.55 eV inside the conduction band. The energy of so spread an electron depends on the cell. At its one k-point, the perfect crystal's lowest empty level lies 0.92 eV above the conduction-band bottom, and the electron gains up to 0.12 eV by exchange with itself.", "A shallow level's depth isn't the hybrid's own, since the model takes its mass and permittivity from the study in r²SCAN. HSE06 often makes so wide a gap too narrow, by a few tenths of an eV or, in the widest, by over 2 eV, so levels may lie further from one edge or both than is given, and one just inside the true gap may be missed."], "on_the_method": {"known_error": "Twenty donors' levels were 0.13 eV from measured ones on average, but the eight deeper than 0.1 eV were 0.3 off and the worst 1.2."}}, "run_times": {"this_property": ["Our DFT code, r²SCAN single point (8 atoms, 75 k-points): 5 s on 4 vCPUs (AMD EPYC 9R45).", "Our DFT code, HSE06 single point with band energies (8 atoms, 75 k-points, bands at 2 k-points): 43 s on 16 vCPUs (Intel Xeon).", "Our DFT code, r²SCAN single point with band energies (8 atoms, 5×5×5 k-mesh, bands at 4 k-points): 8 s on 4 vCPUs (Intel Xeon Platinum 8175M).", "Our DFT code, r²SCAN DFPT Γ-point phonons, permittivity and Born charges with their ground state (8 atoms, 5×5×5 k-mesh, further k-points of its own for the field's response): 28 s on 16 vCPUs (AMD EPYC).", "pydefect, finite-size charge corrections, 12 runs: 2 to 3 s each on 4 vCPUs, summing to 28 s.", "Its runs, timed or not, include those on the perfect crystal, and the semilocal search for the defect's structures."]}}